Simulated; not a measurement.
{"formula": "Ba2YNbO6", "space_group": "I4/m", "property": "shifts of the vibrations at Γ with pressure", "method": {"name": "harmonic modes at Γ, from force constants by perturbation theory in r²SCAN, in cells with 2% less and more volume, with the shape and atoms relaxed", "program": "The DFT code, with our own scripts for the modes and their slopes", "known_error": "In our tests on 14 insulators without moments, half of 62 measured slopes, all under 10 cm⁻¹ per GPa, were met within 0.4, and nine in ten within 1.1."}, "notes": ["A Grüneisen parameter is −d ln ν/d ln V, and a slope is that times the frequency over the bulk modulus, both at zero pressure and 0 K.", "Under 50 cm⁻¹ neither a Grüneisen parameter nor a slope counts as a value, since a small error in the forces can change them much.", "In our tests, two codes' Grüneisen parameters differed by up to 0.15 for lines above 170 cm⁻¹, and mostly by up to 0.4 for those from 90 to 150, and none under 90 was compared. For a line near 90 cm⁻¹ that pressure softens fast, they were −5.9 and −4.4.", "Polar modes are taken at their transverse frequencies.", "The remaining notes are on the crystal's structure and ground state.", "In a wide-gap oxide of Ti, V, Nb, Ta, Mo or W, the gap in r²SCAN is typically 0 to 15% below the measured edge of absorption, by our tests."], "structure": {"cell": {"a": 5.964, "c": 8.486}, "sites": [["Ba", "4d", 0, 0.5, 0.25], ["Y", "2a", 0, 0, 0], ["Nb", "2b", 0, 0, 0.5], ["O", "4e", 0, 0, 0.2643], ["O", "8h", 0.2375, 0.2917, 0]], "relaxed_in": "r²SCAN", "starting_structure": "a guess, made by putting other elements into another crystal's structure, and relaxing or resizing it with learned potentials"}, "values": {"highest_mode_slope_cm-1_per_GPa": 6.3, "highest_mode_gruneisen_parameter": 1.14, "least_gruneisen_parameter_of_modes_from_50_cm-1": 0.4, "modes": [{"frequency_cm-1": 24, "symmetry": "Eg", "allowed_in": "Raman", "gruneisen_parameter": null, "slope_cm-1_per_GPa": null, "kinetic_energy_and_motion": "O 98%; turns NbO₆ groups"}, {"frequency_cm-1": 100, "symmetry": "Eg", "allowed_in": "Raman", "gruneisen_parameter": 3.3, "slope_cm-1_per_GPa": 2.3, "kinetic_energy_and_motion": "Ba 97%"}, {"frequency_cm-1": 104, "symmetry": "Bg", "allowed_in": "Raman", "gruneisen_parameter": 3.6, "slope_cm-1_per_GPa": 2.6, "kinetic_energy_and_motion": "Ba 99%"}, {"frequency_cm-1": 105, "symmetry": "Eu", "allowed_in": "infrared", "gruneisen_parameter": 5.1, "slope_cm-1_per_GPa": 3.7, "kinetic_energy_and_motion": "Ba 46%, O 38%"}, {"frequency_cm-1": 115, "symmetry": "Au", "allowed_in": "infrared", "gruneisen_parameter": 5.6, "slope_cm-1_per_GPa": 4.5, "kinetic_energy_and_motion": "Ba 47%, O 35%"}, {"frequency_cm-1": 117, "symmetry": "Ag", "allowed_in": "Raman", "gruneisen_parameter": 6.4, "slope_cm-1_per_GPa": 5.2, "kinetic_energy_and_motion": "O 100%; turns NbO₆ groups"}, {"frequency_cm-1": 190, "symmetry": "Eu", "allowed_in": "infrared", "gruneisen_parameter": 0.5, "slope_cm-1_per_GPa": 0.7, "kinetic_energy_and_motion": "O 67%, Y 29%; bends NbO₆ groups"}, {"frequency_cm-1": 201, "symmetry": "Au", "allowed_in": "infrared", "gruneisen_parameter": 1.59, "slope_cm-1_per_GPa": 2.2, "kinetic_energy_and_motion": "Y 53%, O 41%"}, {"frequency_cm-1": 207, "symmetry": "Eu", "allowed_in": "infrared", "gruneisen_parameter": 1.45, "slope_cm-1_per_GPa": 2.1, "kinetic_energy_and_motion": "O 69%, Y 26%; bends NbO₆ groups"}, {"frequency_cm-1": 210, "symmetry": "Bu", "allowed_in": "neither Raman nor infrared", "gruneisen_parameter": 1.24, "slope_cm-1_per_GPa": 1.8, "kinetic_energy_and_motion": "O 100%; bends NbO₆ groups"}, {"frequency_cm-1": 307, "symmetry": "Au", "allowed_in": "infrared", "gruneisen_parameter": 0.78, "slope_cm-1_per_GPa": 1.7, "kinetic_energy_and_motion": "Nb 66%, Y 24%"}, {"frequency_cm-1": 308, "symmetry": "Eu", "allowed_in": "infrared", "gruneisen_parameter": 0.87, "slope_cm-1_per_GPa": 1.9, "kinetic_energy_and_motion": "Nb 65%, Y 24%"}, {"frequency_cm-1": 376, "symmetry": "Eg", "allowed_in": "Raman", "gruneisen_parameter": 0.4, "slope_cm-1_per_GPa": 1.1, "kinetic_energy_and_motion": "O 99%; bends NbO₆ groups"}, {"frequency_cm-1": 379, "symmetry": "Bg", "allowed_in": "Raman", "gruneisen_parameter": 0.54, "slope_cm-1_per_GPa": 1.4, "kinetic_energy_and_motion": "O 99%; bends NbO₆ groups"}, {"frequency_cm-1": 505, "symmetry": "Eu", "allowed_in": "infrared", "gruneisen_parameter": 1.86, "slope_cm-1_per_GPa": 6.5, "kinetic_energy_and_motion": "O 98%; stretches Nb–O antisymmetrically"}, {"frequency_cm-1": 509, "symmetry": "Au", "allowed_in": "infrared", "gruneisen_parameter": 1.91, "slope_cm-1_per_GPa": 6.8, "kinetic_energy_and_motion": "O 98%; stretches Nb–O antisymmetrically"}, {"frequency_cm-1": 535, "symmetry": "Ag", "allowed_in": "Raman", "gruneisen_parameter": 2.14, "slope_cm-1_per_GPa": 8.0, "kinetic_energy_and_motion": "O 100%; stretches Nb–O antisymmetrically"}, {"frequency_cm-1": 536, "symmetry": "Bg", "allowed_in": "Raman", "gruneisen_parameter": 2.16, "slope_cm-1_per_GPa": 8.1, "kinetic_energy_and_motion": "O 100%; stretches Nb–O antisymmetrically"}, {"frequency_cm-1": 795, "symmetry": "Ag", "allowed_in": "Raman", "gruneisen_parameter": 1.14, "slope_cm-1_per_GPa": 6.3, "kinetic_energy_and_motion": "O 100%; stretches Nb–O symmetrically"}], "bulk_modulus_GPa": 143, "percent_change_of_axes_for_1_percent_of_volume": {"a": 0.36, "c": 0.28}}, "measured": ["The measured highest Raman-active phonon that isn't an LO mode is about 806 cm⁻¹, by Raman scattering, on a polycrystal, for the crystal whose published structure has space group Fm-3m (Solodovnikov et al., Ceramics International, 2026).", "A measured frequency includes anharmonicity, which a harmonic one leaves out, and a mode that the measurement doesn't see can lie higher."], "ground_state": {"method": "r²SCAN", "program": "dft", "energy_above_hull_meV_per_atom": 0, "magnetic_order": "none"}, "notes_on_the_results": {"notes": ["A separate calculation of its harmonic spectrum, by frozen waves, found no imaginary mode at its own wavevectors."]}, "run_times": {"this_property": ["r²SCAN relaxation in a fixed cell, 5 runs (10 atoms, 245 k-points): from 6 s (1 step) to 38 s (4 steps) on 16 vCPUs, summing to 67 s.", "r²SCAN DFPT Γ-point phonons with their ground state, 3 runs (10 atoms, 4×4×4 k-mesh): 6 to 14 s each on 16 vCPUs, summing to 33 s.", "Together these used 27 vCPU-minutes."]}}